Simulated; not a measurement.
{"property": "cleavage", "host": "Zn", "host_structure": "hcp", "plane": "(1 0 -1 0)", "series": ["The cleavage of hcp Zn", "The cleavage of hcp crystals on (1 0 -1 0)"], "definition": "The work of separation is the energy to part the crystal at a cut, per unit area, and so is the sum of the two new faces' energies. The rigid one moves the two sides apart with no atom relaxed, and the traction is its slope with the opening. The cut is the one with the lowest relaxed work that was found in the plane's own cell, and the lowest work also counts any wider cell that was searched. Griffith's toughness is the stress intensity at which a sharp mode-I crack on this plane releases the lowest work, by anisotropic elasticity in plane strain. It is given as a range over the directions of the crack's front. It leaves out lattice trapping and plastic flow, so a ductile metal's real toughness is far higher. The z axis is the plane's normal, so a slab's upper face is (1 0 -1 0).", "method": "r²SCAN in VASP 6.6.1 (a patched build), on 14 atoms that are 15.8 Å thick, in a cell of 2.61 × 4.92 Å, with about 12.5 Å of vacuum once they're apart. The learned potential PET-MAD ranked 4 cuts of the plane's own cell, and searched the lowest for other forms, in 38 relaxations from shakes and bursts of heat. It searched 3 doubled cells and the 2×2 one likewise, for reconstructions and stepped cuts, in 509 more. r²SCAN then relaxed the starts that are listed, and every value and structure here is DFT's. No atom was added or removed, and a reconstruction of a longer period would be missed. Proposed forms in which a layer peels off, or a whole dense plane of a clean face slides onto other sites, were left out, since in a metastable crystal they begin another phase. The slab's middle, with 4 of its atoms, was held as in the crystal. The rest was relaxed on 150 k-points, and the energy is on 450 k-points, with Methfessel–Paxton smearing of 0.4 eV and, where its faces differ, a dipole correction. A relaxation had that only if the slab has a gap and its two vacuum levels differ by over 1 eV. The closed cell has the same points in the plane, and its cut was opened by lengthening its third vector, with fewer points along that as it opens, which can move the curve's tail by up to 3% of the work. All values are from plane waves to 600 eV and the PAW dataset Zn_GW. Stresses were corrected for the basis's Pulay stress. The clean cells were run without spin. PBEsol, RPBE and r²SCAN+rVV10 repeated the key energies, and the traction at r²SCAN's peak, as single points on its structures, strained to their own lattices, but for r²SCAN+rVV10, which is on r²SCAN's. The other functionals had the starting moments of r²SCAN's magnetic states, and tried no others. Bader's charges are from critic2. Neighbours are listed out to 3.18 Å, or to 1.22 times the nearest one's distance if that is more, and gaps are those on the k-mesh. There is no spin–orbit coupling, zero-point motion or temperature.", "known_errors": "The main method missed its check against published measurements, most of them taken from abstracts or at second hand: Griffith's toughness was off by 64% (1.3 MPa√m) at the median of 12 measured planes of metallic crystals, and too low in 9, as plastic flow adds to the real one, and the order was right in 60% of the pairs whose measurements differ by over 30%. The plane of lowest toughness was one that is seen to cleave most readily in 36 of 47 crystals. In a sample of planes, a finer k-mesh or a thicker slab moved the work by under 1%, but by 3% where a face reconstructs deeply. Single points in a second code, our DFT code, on the same structures gave most works within 2%, and all within about 4%. With dispersion a slab still attracts its images: twice the vacuum raised such functionals' works by up to 0.013 J/m², which is 3% of a layered crystal's. A harder search of the wider cells was then added wherever a wider form competes, except in metallic elements, but such a plane may have a still lower one. The traction is that of the cut of the lowest rigid work, and on the learned potential another cut's peak is over 10% lower in 4% of planes.", "doubts": ["Some of these results are doubtful; see the notes after them."], "rigid_work_of_separation_J_per_m2": {"r2SCAN": 2.03, "PBEsol": 2.06, "RPBE": 1.373, "r2SCAN+rVV10": 2.48}, "relaxed_work_of_separation_J_per_m2": {"r2SCAN": 1.722, "PBEsol": 1.75, "RPBE": 1.164, "r2SCAN+rVV10": 2.18}, "agreement_on_the_lowest_work": "The methods span 1.02 J/m², or 60% of their mean size.", "peak_traction_GPa": {"r2SCAN": 15.8, "PBEsol": 14.9, "RPBE": 11.0, "r2SCAN+rVV10": 17.0}, "agreement_on_the_traction": "The methods span 6 GPa, or 41% of their mean size.", "opening_at_the_peak_r2SCAN_ang": 0.53, "Griffith_toughness_r2SCAN_MPa_sqrt_m": [0.476, 0.585], "stiffness_along_the_normal_r2SCAN_GPa": 211, "cut": {"bonds_broken_in_the_cell": "4 Zn–Zn of 2.61 Å, 2 Zn–Zn of 2.88 Å", "outermost_atoms": "1 Zn on both faces", "gap_between_its_atomic_planes_ang": 1.51, "bonds_broken_per_nm2": 46.8, "rigid_work_per_broken_bond_r2SCAN_eV": 0.27}, "perfect_crystal_r2SCAN": {"space_group": "P6_3/mmc (194)", "conventional_cell_to_which_the_indices_refer": {"a_ang": 2.608, "c_ang": 4.92, "gamma": 120.0}, "atoms": [{"element": "Zn", "neighbours_ang": "6 Zn at 2.608, 6 Zn at 2.884", "bader_charge_e": 0.0}]}, "rigid_opening_r2SCAN": {"columns": ["opening_ang", "energy_J_per_m2", "traction_GPa"], "rows": ["0 | 0.0 | -0.05", "0.15 | 0.078 | 9.3", "0.3 | 0.263 | 13.7", "0.45 | 0.493 | 15.5", "0.53 | 0.617 | 15.8", "0.6 | 0.727 | 15.4", "0.8 | 1.015 | 12.6", "1.05 | 1.294 | 9.53", "1.4 | 1.554 | 5.76", "1.9 | 1.766 | 2.96", "2.6 | 1.919 | 1.36", "3.6 | 2.008 | 0.42", "apart | 2.033 | –"]}, "starts_on_the_coarser_mesh_r2SCAN": [{"start": "the rigid cut", "work_J_per_m2": 1.78}, {"start": "the potential's lowest", "work_J_per_m2": 1.72, "ended": "as the one given"}, {"start": "a shake of the best", "work_J_per_m2": 1.72}, {"start": "the potential's lowest", "cells": 2, "work_J_per_m2": 1.72}], "relaxed_slab_r2SCAN": {"work_function_eV": 4.29, "outermost_atoms_of_either_face": [{"element": "Zn", "depth_ang": 0.0, "moved_outwards_ang": -0.23, "moved_sideways_ang": 0.41, "neighbours_ang": "2 Zn at 2.608, 2 Zn at 2.654, 2 Zn at 2.701, 2 Zn at 2.875, 1 Zn at 3.164", "bader_charge_e": 0.02}, {"element": "Zn", "depth_ang": 0.14, "moved_outwards_ang": 0.38, "moved_sideways_ang": 0.31, "neighbours_ang": "2 Zn at 2.608, 2 Zn at 2.701, 1 Zn at 2.732, 2 Zn at 2.851, 2 Zn at 2.875", "bader_charge_e": 0.02}, {"element": "Zn", "depth_ang": 2.19, "moved_outwards_ang": -0.16, "moved_sideways_ang": 0.34, "neighbours_ang": "2 Zn at 2.566, 2 Zn at 2.608, 2 Zn at 2.654, 1 Zn at 2.732, 2 Zn at 2.744, 2 Zn at 2.889", "bader_charge_e": -0.03}], "structure": {"cell_ang": [[2.608, 0.0, 0.0], [0.0, 4.92, 0.0], [0.0, 0.0, 26.8]], "atoms_ang": ["Zn 0.000 -0.824 6.483", "Zn 1.304 -3.382 6.620", "Zn 1.304 -1.574 8.669", "Zn 2.608 -3.951 9.090", "Zn 2.608 -1.186 10.845", "Zn 3.913 -3.690 11.521", "Zn 3.913 -1.230 13.027", "Zn 5.217 -3.690 13.780", "Zn 5.217 -1.230 15.286", "Zn 6.521 -3.734 15.962", "Zn 6.521 -0.969 17.717", "Zn 7.825 -3.346 18.139", "Zn 7.825 -1.538 20.187", "Zn 9.130 -4.096 20.324"]}}, "notes_on_the_results": {"doubts": ["The clean slab's relaxation reaches its held middle, whose bonds changed by up to 6.2% and whose forces reach 0.4 eV/Å. So a thicker slab may give a lower work."]}, "run_times": ["r²SCAN relaxation of the crystal, in VASP (2 atoms): 1,087 s on 16 vCPUs (AMD EPYC).", "a search of cuts and their faces on the learned potential PET-MAD (14 atoms): 92 s on 16 vCPUs (AMD EPYC).", "r²SCAN relaxation of a slab, in VASP, 2 runs (14 atoms): 859 to 1,600 s each on 16 vCPUs (AMD EPYC, Intel Xeon).", "r²SCAN relaxation of a slab, from a shake, in VASP (14 atoms): 2,343 s on 16 vCPUs (AMD EPYC).", "r²SCAN single point of the closed cell, in VASP (14 atoms): 2,679 s on 16 vCPUs (AMD EPYC).", "r²SCAN single point of a slab, in VASP, 2 runs (14 atoms): 631 to 1,055 s each on 16 vCPUs (AMD EPYC, Intel Xeon).", "r²SCAN single point of a partly opened cut, in VASP, 11 runs (14 atoms): 2,051 to 4,097 s each on 16 vCPUs (AMD EPYC, Intel Xeon).", "PBEsol relaxation of the crystal, in VASP (2 atoms): 265 s on 16 vCPUs (AMD EPYC).", "PBEsol single point of the closed cell, in VASP (14 atoms): 859 s on 16 vCPUs (AMD EPYC).", "PBEsol single point of a slab, in VASP, 2 runs (14 atoms): 652 to 792 s each on 16 vCPUs (AMD EPYC).", "PBEsol single point of a partly opened cut, in VASP (14 atoms): 2,868 s on 16 vCPUs (AMD EPYC).", "RPBE relaxation of the crystal, in VASP (2 atoms): 207 s on 16 vCPUs (AMD EPYC).", "RPBE single point of the closed cell, in VASP (14 atoms): 899 s on 16 vCPUs (Intel Xeon).", "RPBE single point of a slab, in VASP, 2 runs (14 atoms): 661 to 894 s each on 16 vCPUs (AMD EPYC).", "RPBE single point of a partly opened cut, in VASP (14 atoms): 2,438 s on 16 vCPUs (AMD EPYC).", "r²SCAN+rVV10 single point of the closed cell, in VASP (14 atoms): 1,774 s on 16 vCPUs (Intel Xeon).", "r²SCAN+rVV10 single point of a slab, in VASP, 2 runs (14 atoms): 882 to 1,030 s each on 16 vCPUs (AMD EPYC).", "r²SCAN+rVV10 single point of a partly opened cut, in VASP (14 atoms): 3,216 s on 16 vCPUs (AMD EPYC).", "a search of faces in a wider cell on the learned potential PET-MAD, 4 runs (28 to 56 atoms): 268 to 748 s each on 16 vCPUs (AMD EPYC, Intel Xeon).", "r²SCAN relaxation of a slab, in VASP, 2 runs (28 atoms): 708 to 2,076 s each on 32 vCPUs (AMD EPYC, Intel Xeon).", "r²SCAN phonons and stiffness of the unstrained crystal, in VASP (36 atoms): 9,458 s on 32 vCPUs (Intel Xeon)."]}